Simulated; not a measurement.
{"formula": "TiB2", "space_group": "P6/mmm", "property": "relaxed structure and ground state", "method": {"name": "r²SCAN+D4", "program": "dft", "in_general": "The crystal is relaxed with density functional theory in a plane-wave PAW code, using r²SCAN+D4, with spin. That is r²SCAN, a meta-GGA functional, with the D4 correction for dispersion forces. DFT starts from a learned potential's guess (PET-MAD or PET-OMat) where that lies near the starting structure, and from the starting structure too where the guess goes far. A few collinear magnetic orders are tried wherever a moment survives, and the relaxation keeps the starting symmetry unless such an order lowers it. All this is at 0 K, for perfectly ordered crystals, without zero-point energy, spin–orbit coupling or a Hubbard U. D4 adds an attraction between pairs of atoms, whose strength goes by their elements, their numbers of neighbours and their estimated charges, and a term for triples. For many elements the pairs' strength can change abruptly with the number of neighbours, which put steps of up to 40 meV per atom in the energies of their measured crystals as we scaled the cells. Such steps turned up with Be, Na, Mg, K, Ca, Cr, Mn, Fe, Co, Ni, Rb, Sr, Tc, Ru, Pd, In, Sn, Cs, Ba, Eu, Re, Os, Tl and Pb, though seldom with some of them. Smaller ones, of up to about 7 meV per atom, also turned up with some of the other elements, most often Mo and W."}, "values": {"volume_Å3_per_atom": 8.42, "density_g_per_cm3": 4.57, "formation_energy_eV_per_atom": -1.164, "band_gap_eV": 0.0, "magnetic_order": "none"}, "structure": {"cell": {"a": 3.017, "c": 3.203}, "sites": [["Ti", "1a", 0, 0, 0], ["B", "2d", "1/3", "2/3", 0.5]], "relaxed_in": "r²SCAN+D4", "starting_structure": "a measured one from the Crystallography Open Database", "before_relaxation": {"space_group": "P6/mmm", "cell": {"a": 3.029, "c": 3.228}, "sites": [["Ti", "1a", 0, 0, 0], ["B", "2d", "1/3", "2/3", 0.5]]}}, "measured": ["Measured at an unlisted temperature: a = 3.029 Å and c = 3.228 Å (Möhr et al., Zeitschrift für anorganische und allgemeine Chemie, 1996; COD 2002799). The relaxed volume is 1.6% smaller."], "notes_on_the_results": {"notes": ["Relaxed TiB₂: space group P6/mmm, 3 atoms in the primitive cell, 8.42 Å³ per atom, 4.57 g/cm³", "Neighbours: Ti has 12 B at 2.37 Å and 8 Ti (6 at 3.02 and 2 at 3.20 Å). B has 3 B at 1.74 Å and 6 Ti at 2.37 Å.", "Formation energy: −1.164 eV per atom, from ω-Ti (space group P6/mmm; r²SCAN+D4 puts this form 18 meV per atom lower than hcp Ti) and α-rhombohedral B (space group R-3m).", "Magnetism: no moments. No lower state came from starting with parallel spins.", "Band gap (r²SCAN+D4): none, so it is a metal. Its electrons could fill whole bands, but these overlap the next by at least 0.76 eV. The density of states at the Fermi level, averaged over about 0.1 eV, is 0.12 per eV per atom."]}, "run_times": {"this_calculation": ["r²SCAN+D4 single point, 4 runs (3 atoms): from 2 s (448 k-points, spin-polarised) to 4 s (1,584 k-points, spin-polarised, light settings) on 4 vCPUs, summing to 11 s.", "r²SCAN+D4 relaxation, 2 runs (3 atoms): 7 s (12×12×12 k-mesh, 6 steps) and 25 s (10,164 k-points, 5 steps) on 4 vCPUs.", "r²SCAN+D4 single point with band energies (3 atoms, 2,028 k-points, bands at 580 k-points): 3 s on 4 vCPUs (AMD EPYC).", "Together these used 3.1 vCPU-minutes."]}}